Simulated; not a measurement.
{"formula": "Eu3Sb4S9", "space_group": "Pnma", "property": "relaxed structure and ground state", "method": {"name": "BLYP", "program": "dft", "in_general": "The crystal is relaxed with density functional theory in a plane-wave PAW code, using BLYP, a GGA functional, with spin. DFT starts from a learned potential's guess (PET-MAD or PET-OMat) where that lies near the starting structure, and from the starting structure too where the guess goes far. A few collinear magnetic orders are tried wherever a moment survives, and the relaxation keeps the starting symmetry unless such an order lowers it. All this is at 0 K, for perfectly ordered crystals, without zero-point energy, spin–orbit coupling, a Hubbard U or long-range dispersion forces.", "caveats": ["The ground state's runs didn't search the filling of the open d or f shell, so a state of lower energy, perhaps with a gap, may have been missed."]}, "notes": ["Eu's 4f electrons are in the valence. Functionals often place such levels poorly, and we haven't tested BLYP on them."], "values": {"volume_Å3_per_atom": 27.6, "density_g_per_cm3": 4.63, "formation_energy_eV_per_atom": -0.977, "band_gap_eV": 0.0, "magnetic_order": "ferromagnetic", "net_spin_moment_μB_per_formula_unit": 20.5, "largest_atomic_spin_moment_μB": 6.75}, "structure": {"cell": {"a": 17.062, "b": 4.14, "c": 25.008}, "sites": [["Eu", "4c", 0.0365, 0.25, 0.2268], ["Eu", "4c", 0.1097, 0.25, 0.0511], ["Eu", "4c", 0.314, 0.25, 0.1801], ["Sb", "4c", 0.0992, 0.25, 0.8908], ["Sb", "4c", 0.178, 0.25, 0.5145], ["Sb", "4c", 0.2761, 0.25, 0.8213], ["Sb", "4c", 0.4902, 0.25, 0.8844], ["S", "4c", 0.0548, 0.25, 0.7052], ["S", "4c", 0.1254, 0.25, 0.3354], ["S", "4c", 0.2634, 0.25, 0.5947], ["S", "4c", 0.2541, 0.25, 0.9712], ["S", "4c", 0.2993, 0.25, 0.724], ["S", "4c", 0.3639, 0.25, 0.312], ["S", "4c", 0.4281, 0.25, 0.0814], ["S", "4c", 0.4336, 0.25, 0.4638], ["S", "4c", 0.4575, 0.25, 0.6374]], "relaxed_in": "BLYP", "starting_structure": "a measured one from the Crystallography Open Database", "before_relaxation": {"space_group": "Pnma", "cell": {"a": 16.495, "b": 4.031, "c": 23.843}, "sites": [["Eu", "4c", 0.057, 0.25, 0.2335], ["Eu", "4c", 0.1222, 0.25, 0.0543], ["Eu", "4c", 0.3259, 0.25, 0.1731], ["Sb", "4c", 0.0879, 0.25, 0.8936], ["Sb", "4c", 0.1681, 0.25, 0.5052], ["Sb", "4c", 0.2542, 0.25, 0.8208], ["Sb", "4c", 0.4714, 0.25, 0.894], ["S", "4c", 0.0394, 0.25, 0.6956], ["S", "4c", 0.1372, 0.25, 0.3486], ["S", "4c", 0.2498, 0.25, 0.59], ["S", "4c", 0.2533, 0.25, 0.9647], ["S", "4c", 0.2971, 0.25, 0.7237], ["S", "4c", 0.3653, 0.25, 0.3006], ["S", "4c", 0.4369, 0.25, 0.0672], ["S", "4c", 0.4384, 0.25, 0.4635], ["S", "4c", 0.4481, 0.25, 0.6381]]}}, "measured": ["Measured at an unlisted temperature: a = 16.495 Å, b = 4.031 Å and c = 23.843 Å (Lemoine et al., Acta Crystallographica B 37, 1281, 1981; COD 2107038). The relaxed volume is 11.4% larger. In the measured cell, the relaxed fractional coordinates put the farthest atom 0.39 Å from its measured place."], "notes_on_the_results": {"notes": ["Relaxed Eu₃Sb₄S₉: space group Pnma, 64 atoms in the primitive cell, 27.60 Å³ per atom, 4.63 g/cm³", "Neighbours: Eu1 and Eu3 have 8 S at 3.04 to 3.48 Å. Eu2 has 8 S at 3.03 to 3.20 Å. Sb1 has 6 S (5 at 2.52 to 2.93 and 1 at 3.32 Å). Sb2 and Sb3 have 5 S (3 at 2.47 to 2.69 and 2 at 3.17 to 3.22 Å) [more S from 3.77 Å]. Sb4 has 5 S (1 at 2.50, 2 at 2.64 and 2 at 3.11 Å). S1, S3 and S9 have 1 Sb at 2.48 to 2.52 Å and 4 Eu at 3.05 to 3.25 Å. S2 has 4 Sb (2 at 2.69 and 2 at 3.11 Å, the nearest two 101° apart) and 1 Eu at 3.11 Å. S4 has 3 Sb (2 at 2.61 and 1 at 3.32 Å, the nearest two 105° apart) and 1 Eu at 3.17 Å. S5 has 1 Sb at 2.47 Å and 4 Eu (2 at 3.04 and 2 at 3.48 Å). S6 has 4 Sb (2 at 2.93 and 2 at 3.17 Å) and 2 Eu at 3.10 and 3.41 Å. S7 has 4 Sb (2 at 2.64 and 2 at 3.22 Å, the nearest two 103° apart) and 1 Eu at 3.14 Å. S8 has 2 Sb at 2.82 Å and 3 Eu (1 at 3.03 and 2 at 3.10 Å). The shortest Sb–Sb distance is 3.48 Å.", "DFT ends in this structure from the starting structure. From a learned potential's guess it ends with 52 of the 64 atoms over 0.15 Å from their places here, by up to 0.62 Å for S, and with other spins. That is 9 meV lower for all 64 atoms together.", "Formation energy: −0.977 eV per atom, from bcc Eu (space group Im-3m, antiferromagnetic in BLYP), rhombohedral Sb (space group R-3m) and orthorhombic S₈ (space group Fddd).", "Magnetism: undecided, since the lowest states are too close to rank with confidence. One has opposed spins and no net moment, and the results here are for another, which is ferromagnetic, with a net moment of 20.50 μB per formula unit (μ₀M = 0.541 T). The pairs that S bridges at over 140° are Eu–S–Eu at 6.08 to 6.40 Å (156 to 161°). The moments within atomic spheres, whose radii are about 0.4 of each atom's shortest bond and so grow with it, are Eu1 6.75, Eu2 6.72, Eu3 6.74 μB.", "This is the lowest state found from 60 collinear starts. On the structure relaxed from parallel spins, rougher runs with fewer k-points give the states these energies in meV per Eu, by the share of pairs that are opposed: parallel, 0; none of Eu1–Eu1 at 4.14 Å, none of Eu1–Eu3 at 4.45 Å, none of Eu1–Eu2 at 4.57 Å, all of Eu2–Eu2 at 4.98 Å, none of Eu1–Eu3 at 6.08 Å, none of Eu1–Eu2 at 6.16 Å and none of Eu2–Eu3 at 6.30 Å, +0.9; none of Eu1–Eu1 at 4.14 Å, none of Eu1–Eu3 at 4.45 Å, 1/4 of Eu1–Eu2 at 4.57 Å, none of Eu2–Eu2 at 4.98 Å, none of Eu1–Eu3 at 6.08 Å, 1/4 of Eu1–Eu2 at 6.16 Å and 1/4 of Eu2–Eu3 at 6.30 Å, +1.2; all of Eu1–Eu1 at 4.14 Å, none of Eu1–Eu3 at 4.45 Å, none of Eu1–Eu2 at 4.57 Å, half of Eu2–Eu2 at 4.98 Å, all of Eu1–Eu3 at 6.08 Å, all of Eu1–Eu2 at 6.16 Å and all of Eu2–Eu3 at 6.30 Å, +5.9. With the full k-points, and relaxed only where that promised a gain, the best other state lies 0.9 meV per Eu higher. The list leaves out further states, from +1.4 up.", "Band gap (BLYP): none, so it is a metal. The density of states at the Fermi level, averaged over about 0.1 eV, is 0.84 per eV per atom. Its spin polarisation is 95%, in favour of the majority spin."]}, "run_times": {"this_calculation": ["The learned potential PET-OMat, first guess at the structure, which DFT may not use (64 atoms): 12 s on 4 vCPUs (AMD EPYC).", "BLYP single point, 118 runs (spin-polarised): from 39 s to 7.5 min (both of those: 64 atoms, 24 k-points, light settings) on 16 vCPUs, summing to 3.6 h.", "BLYP relaxation, 4 runs (64 atoms, spin-polarised): from 85 s (28 k-points, 2 steps) to 16 min (28 k-points, 13 steps) on 16 vCPUs (AMD EPYC), summing to 27 min.", "BLYP single point with band energies (64 atoms, 48 k-points, bands at 48 k-points, spin-polarised): 5.2 min on 16 vCPUs (Intel Xeon).", "Together these used 66 vCPU-hours."]}}